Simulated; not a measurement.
{"formula": "HgZn2Te3", "space_group": "Cc", "property": "point defect", "of": {"defect": "Hg vacancy"}, "method": {"name": "HSE06 supercell at one k-point, with the atoms held where r²SCAN+rVV10 left them after a search in PBEsol, and corrected for its size", "program": "VASP 6.6.1, with our DFT code for the band gap and the permittivities, and pydefect 0.10.1 for the correction"}, "notes": ["Charges from +2 to −2 were calculated, in a supercell of 48 atoms whose images lie 11.6 Å apart. There, at one mean-value k-point, away from Γ, VASP relaxed 22 defect structures with PBEsol, and then, with r²SCAN+rVV10, the best at each charge that the defect held. A relaxation stops, often at its first step in the second functional, once it is predicted to gain under 4 meV more in the first or 8 meV in the second, and that gain is counted. One that runs out of steps may have up to 50 meV left. The size correction (after Kumagai and Oba) uses a static permittivity of 13.3 to 13.6 by axis.", "A shallow level's depth isn't the hybrid's own, since the model takes its mass and permittivity from the study in r²SCAN.", "The remaining notes are on the crystal's structure and ground state.", "Without spin–orbit coupling, a narrow gap in r²SCAN+rVV10 of a compound of Sb, Te, Hg or Tl can be too wide as well as too narrow.", "With spin–orbit coupling a gap in r²SCAN+rVV10 is usually too narrow, so it needn't be nearer the real one than the gap without."], "caution": "Some of these results are doubtful; see the notes after them.", "values": {"host_band_gap_eV": 1.44, "stable_charges": [2, -1, -2], "further_charges_may_be_stable": true, "transition_levels": [{"charges": "+2/-1", "above_valence_band_eV": 0.11, "below_conduction_band_eV": 1.33}, {"charges": "-1/-2", "above_valence_band_eV": 0.11, "below_conduction_band_eV": 1.33, "kind": "shallow acceptor"}]}, "structure": {"cell": {"a": 7.609, "b": 13.22, "c": 7.603, "beta": 109.23}, "sites": [["Hg", "4a", 0, 0.0868, 0], ["Zn", "4a", 0.0021, 0.2538, 0.5027], ["Zn", "4a", 0.0018, 0.417, 0.0013], ["Te", "4a", 0.1088, 0.418, 0.3689], ["Te", "4a", 0.1344, 0.2604, 0.871], ["Te", "4a", 0.1372, 0.0925, 0.3911]], "relaxed_in": "r²SCAN+rVV10", "starting_structure": "a calculated one from the Alexandria database"}, "ground_state": {"method": "r²SCAN+rVV10", "program": "our DFT code", "energy_above_hull_meV_per_atom": 4, "magnetic_order": "none"}, "notes_on_the_results": {"notes": ["VASP then ran HSE06 on four of the defect's structures and on the perfect cell, with the atoms held. Those are the states that were stable in r²SCAN or might become so, and the hybrid hasn't tested any other charge. The valence-band top is the perfect cell's highest level, moved by r²SCAN's step from its k-point to the true top, and the gap of 1.4 eV is HSE06's by our DFT code. These values leave out spin–orbit coupling, which narrows the ground state's gap by 0.26 eV.", "As the Fermi level rises through the gap, the defect's charge goes from +2 to −1, then −2. (+2/−1) lies 0.11 eV above the valence-band top and 1.33 eV below the conduction-band bottom. It takes more than one electron at once (negative U), and there the charge +1 lies 0.35 eV higher and 0 lies 0.08 eV higher by a hydrogen-like estimate. (−1/−2) is shallow: no deeper state of its hole was found, and a hydrogen-like model with a calculated band mass of 0.38 free-electron masses binds it by roughly 0.11 eV.", "Counting from the valence-band top, the study from r²SCAN+rVV10's energies, in the same gap, has (0/−1) shallow, about 0.029 eV from the valence-band top by a hydrogen-like model; (−1/−2) shallow, about 0.11 eV from the valence-band top by a hydrogen-like model.", "At a charge of −2, its 4 nearest Te (at first 2.81 Å away) move about 0.3 Å inwards. At a charge of +2, one Te atom nearby moves 3.4 Å, into the empty site, and then has 3 Te at 2.90 to 2.97 Å.", "In HSE06 some of the charge is in a band at a charge of −1, so that state is left out.", "At a charge of 0 or above, the vacancy's holes can bond the anions around it in many ways. So further starting structures brought those anions together, or moved one towards the empty site. The most promising new structures, if any, were also relaxed in r²SCAN+rVV10, and count where it finds them clearly lower. A still lower one isn't ruled out. That near the valence-band top, and at so high a charge, (+2/−1) may not lie in the gap at all, given the error of the correction for the cell's size.", "These further numbers aren't settled. A state at a charge of −1 isn't counted, since some of the charge is in a band. If it is counted, then by HSE06's own states, at +2, +1, −1 and −2, (+2/−1) lies 0.01 eV above the valence-band top, and (−1/−2) lies 0.40 eV above the valence-band top. The energy of so spread a hole depends on the cell. At its one k-point, the perfect crystal's highest filled level lies 0.09 eV below the valence-band top, and the hole gains up to 0.09 eV by exchange with itself.", "At a charge of +2 it has in effect become Te on Hg's site beside a vacancy of Te. No barrier to that change was calculated, so a plain vacancy may persist, with other levels. Only the nearest neighbours are listed, so longer bonds may be left out.", "A charge of 0 came out stable in r²SCAN, and here its energy is only an estimate, so the level that skips it may be false."], "on_the_method": {"known_error": "This sort of defect wasn't checked systematically, but donors' levels deeper than 0.1 eV were 0.3 eV from measured ones on average, and anion vacancies' 0.5 eV."}}, "run_times": {"this_property": ["Our DFT code, r²SCAN single point, 2 runs (12 atoms): 9 s (3×3×3 k-mesh) and 48 s (5×5×5 k-mesh) on 4 vCPUs.", "Our DFT code, r²SCAN single point with band energies (12 atoms, 4×4×4 k-mesh, bands at 94 k-points): 43 s on 4 vCPUs (Intel Xeon 6975P-C).", "Our DFT code, r²SCAN single point with band energies (12 atoms, 4×4×4 k-mesh, bands at 5 k-points): 3 s on one H100 GPU.", "Our DFT code, HSE06 single point (12 atoms, 36 k-points): 3.5 min on 16 vCPUs (Intel Xeon).", "Our DFT code, r²SCAN single point with band energies (12 atoms, 4×4×4 k-mesh, bands at 4 k-points): 14 s on 4 vCPUs (AMD EPYC 9R45).", "Our DFT code, r²SCAN DFPT Γ-point phonons, permittivity and Born charges with their ground state (12 atoms, 4×4×4 k-mesh, further k-points of its own for the field's response): 18 min on 4 vCPUs (Intel Xeon 6975P-C).", "pydefect, finite-size charge corrections, 18 runs: 2 to 3 s each on 4 vCPUs, summing to 39 s.", "Its runs, timed or not, include those on the perfect crystal, and the semilocal search for the defect's structures."]}}